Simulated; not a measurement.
{"formula": "Ti3Se4", "space_group": "P6_3/m", "property": "magnetic ground state among collinear orders", "method": {"name": "r²SCAN", "program": "dft", "known_error": "On metals with no moment on V to Ni or in an f shell in our tests, it told rightly whether a magnet has a net moment or is an antiferromagnet in 4 of 7, gave moments to 7 of 18 that have no magnetic order, and made weak magnets' moments several times too large."}, "notes": ["The moments are spins alone, and a site's is that within a sphere whose radius is about 0.4 of its atom's shortest bond.", "Without a U, r²SCAN can turn an insulating sulfide or selenide with moments into a metal, as r²SCAN did GaV₄S₈ in our tests, though most such metals had no gap in HSE06 either."], "caution": "Some of these results are doubtful; see the notes after them.", "values": {"magnetic_order": "ferrimagnetic", "kind_of_order_is_decided_in_this_method": false, "net_moment_μB_per_formula_unit": 0.05, "magnetisation_T": 0.004, "site_moments_μB": {"Ti": [0.53, 0.11, -0.6]}, "spin_polarisation_at_fermi_level_percent": -9, "list_of_orders": [{"order": "parallel spins on Ti with the smaller Ti opposed (0.2 μB on only 1/3 of the Ti)", "energy_meV_per_magnetic_atom": -0.8}, {"order": "the ground state's order (spins opposed in 1/3 of the Ti–Ti pairs at 3.26 Å and all at 4.85 Å)", "energy_meV_per_magnetic_atom": -0.7}, {"order": "no moments", "energy_meV_per_magnetic_atom": 0}]}, "structure": {"cell": {"a": 9.889, "c": 3.606}, "sites": [["Ti", "6h", 0.4881, 0.1278, 0.25], ["Se", "2c", "1/3", "2/3", 0.25], ["Se", "6h", 0.3506, 0.3018, 0.25]], "relaxed_in": "r²SCAN", "starting_structure": "a calculated one from the Materials Project"}, "ground_state": {"method": "r²SCAN", "program": "dft", "energy_above_hull_meV_per_atom": 0}, "notes_on_the_results": {"notes": ["Another order lies about as low in the rougher runs, and the net moment is small, so the kind of order isn't decided.", "By their coarse meshes of k-points, the list's energies can be several meV off.", "The polarisation is averaged over about 0.1 eV, and is negative since it favours the minority spin.", "Spins are parallel out to 3.21 Å, and opposed in all of the Ti–Ti pairs at 3.31 Å and in none at 3.61 Å. Only some starts reach its moments, and DFT often gives such a metal moments that the real one lacks, so this one's may not be real.", "This is the lowest state found from 12 collinear starts. The list's distances and energies, per magnetic atom, are from rougher runs with fewer k-points, on the structure relaxed from parallel spins. With the two compared states relaxed and with the full k-points, this state lies 4.4 meV per magnetic atom below the state without moments. The atoms that count as magnetic here are 2/3 of the Ti.", "In its magnetic order, a distortion strains the crystal by up to 0.3% and shifts atoms by up to 0.02 Å, which is averaged out in the structure that is given."]}}